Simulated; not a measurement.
{"formula": "Li3CeBi2Se6", "space_group": "C2/m", "property": "band gap", "method": {"name": "HSE06, without phonons or spin–orbit coupling", "program": "dft", "known_error": "We have no test on such magnets, and in our tests on 44 magnetic insulators of 3d metals HSE06 missed the measured gap by 0.7 eV on average."}, "notes": ["The least direct gap is taken within one spin.", "Spin–orbit coupling, which is left out, may narrow this gap.", "In our tests on 266 insulators with bismuth, it took 0.45 eV off the gap in the median, and up to 1.7.", "HSE06's band edges were sought on its k-mesh, at points where the ground state's bands lie at or near their edges, and where its own levels pointed to a narrower gap. So a place that symmetry doesn't fix is usually taken from those bands, and is only rough.", "HSE06 with spin–orbit coupling isn't set up here for magnets.", "Coordinates of k are in the reciprocal axes of the conventional cell.", "The remaining notes are on the crystal's structure and ground state.", "r²SCAN leaves the 4f electron of trivalent Ce at the Fermi level, which can make an insulator a metal. A partly filled 4f shell has several states in r²SCAN, and a calculation can end in one that is up to 0.1 eV per atom above the lowest.", "r²SCAN can choose the wrong magnetic order, or give one to a crystal that really has none."], "caution": "The crystal's structure or ground state is in some doubt; see the notes after the results.", "values": {"band_gap_eV": 2.39, "gap_type": "indirect", "valence_top_at": "zone-boundary point k = (0, 1, 0)", "conduction_bottom_at": "near k = (0, 0, 0.33)", "least_direct_gap_eV": 2.5, "least_direct_gap_at": "zone-boundary point k = (0, 1, 0)", "band_gap_with_spin_orbit_eV": null}, "structure": {"cell": {"a": 7.206, "b": 12.516, "c": 6.995, "beta": 109.61}, "sites": [["Li", "2a", 0, 0, 0], ["Li", "4g", 0, 0.3176, 0], ["Ce", "2d", 0, 0.5, 0.5], ["Bi", "4h", 0, 0.165, 0.5], ["Se", "4i", 0.2469, 0, 0.7619], ["Se", "8j", 0.2463, 0.1684, 0.2394]], "relaxed_in": "r²SCAN", "starting_structure": "a calculated one from the Alexandria database"}, "ground_state": {"method": "r²SCAN", "program": "dft", "energy_above_hull_meV_per_atom": 0, "band_gap_eV": 0.94, "magnetic_order": "ferromagnetic", "kind_of_order_is_decided_in_this_method": false}, "notes_on_the_results": {"notes": ["Both edges belong to the majority spin.", "The remaining notes are on the crystal's structure and ground state.", "The magnetic order is undecided, since the lowest states are too close to rank with confidence.", "The gap depends on the order: in r²SCAN and on the same k-points, another state, with opposed spins and no net moment, has a gap that is 0.06 eV wider."]}, "run_times": {"this_property": ["HSE06 single point with band energies (12 atoms, 3×3×3 k-mesh, bands at 8 k-points, spin-polarised): 14 min on 16 vCPUs (Intel Xeon)."]}}